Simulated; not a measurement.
{"formula": "Ta3SnC2", "space_group": "P6_3/mmc", "property": "plasma frequency and Fermi velocity", "method": {"name": "r²SCAN", "program": "The DFT code and BoltzTraP2 26.3.1", "known_error": "In our tests on 28 metals, its plasma frequencies missed the measured ones by 13% in the median and were mostly too high, most of all in the magnets Fe and FeSn, at 1.7 and 2.6 times the measured."}, "notes": ["BoltzTraP2 interpolated the bands from 4704 irreducible k-points. The sums over the Fermi surface are at 300 K, without spin–orbit coupling. The plasma frequency is Drude's, unscreened. All electrons are taken to have one mean free path λ, which isn't calculated. Correlations that make electrons heavier are left out.", "The remaining notes are on the crystal's structure and ground state.", "r²SCAN puts grey tin, the reference for Sn, about 0.1 eV per atom too far below white tin, the metal (against the real difference in Mehl et al., arXiv:2010.07168). So a metal's formation energy can be about 0.1 eV too high for each Sn atom, as our fit to measured intermetallics also finds, with a wide scatter. That changes its energy above the hull only where elemental Sn is a competing phase."], "structure": {"cell": {"a": 3.163, "c": 19.418}, "sites": [["Ta", "2a", 0, 0, 0], ["Ta", "4f", "1/3", "2/3", 0.1285], ["Sn", "2b", 0, 0, 0.25], ["C", "4f", "1/3", "2/3", 0.567]], "relaxed_in": "r²SCAN", "starting_structure": "a calculated one from the Open Quantum Materials Database"}, "values": {"plasma_frequency_eV": 4.74, "rms_fermi_velocity_1e5_m_per_s": 5.81, "resistivity_times_mean_free_path_1e-16_ohm_m2": 13.3, "lowest_plasma_frequency_eV": 4.06, "highest_plasma_frequency_eV": 5.05, "resistivity_times_mean_free_path_along_best_axis_1e-16_ohm_m2": 11.9, "resistivity_times_mean_free_path_along_worst_axis_1e-16_ohm_m2": 17.4}, "ground_state": {"method": "r²SCAN", "program": "dft", "energy_above_hull_meV_per_atom": 120, "magnetic_order": "none"}, "notes_on_the_results": {"notes": ["The plasma frequency is 5.05 eV in the ab plane and 4.06 along c, with a root mean square of 4.74. On their own k-mesh, these sums have 0.36 states per eV and atom at the Fermi level.", "The resistivity times λ is 11.9 × 10⁻¹⁶ Ω m² in the ab plane and 17.4 along c, with a harmonic mean of 13.3."]}, "run_times": {"this_property": ["r²SCAN single point with band energies (12 atoms, 294 k-points, bands at 54 k-points): 18 s on 4 vCPUs (Intel Xeon).", "r²SCAN single point with band energies, 13 runs (12 atoms, 294 k-points): from 7 s (bands at 144 k-points) to 46 s (bands at 1,568 k-points) on 16 vCPUs, summing to 5.7 min.", "BoltzTraP2, band interpolation and Boltzmann transport, 5 runs (12 atoms): from 5 s (6 bands, 54 irreducible k-points) to 52 s (7 bands, 1,800 irreducible k-points) on 4 vCPUs (AMD EPYC), summing to 81 s.", "BoltzTraP2, band interpolation and Boltzmann transport (12 atoms, 7 bands, 4,704 irreducible k-points): 2.2 min on 32 vCPUs (Intel Xeon).", "Together these used 2.8 vCPU-hours."]}}